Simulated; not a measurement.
{"formula": "Ir2Al9", "space_group": "P2_1/c", "property": "relaxed structure and formation energy", "method": {"name": "r²SCAN", "program": "dft", "known_error": "On alloys and other crystals with few anions or none in our tests, it missed measured formation enthalpies by 0.05 eV per atom and volumes by 1.5% on average. Its competing phases and elements may have used any of our builds. Put on one zero, their energies agreed within 0.13 meV per atom in nine of ten, but about one magnetic run in fifty ended in another state."}, "notes": ["A learned potential took the relaxation's first steps, and DFT finished it. No distortion of lower symmetry was looked for, except any that an order of spins or orbitals brings, so the crystal may be unstable against one.", "The values with spin–orbit coupling rest on a further run, with no atom moved. All the others leave it out.", "The hull is built from a list of measured and predicted phases of these elements, in the same method. Most of those were relaxed by a learned potential and then loosely by DFT, which in a few left the potential's cell as it was.", "In our tests the cohesive energies of 22 transition metals missed by 0.4 eV per atom on average, and a compound carries its elements' errors in proportion.", "The states at the Fermi level are averaged over about 0.1 eV.", "A label such as Al1 counts that element's sites, in the structure's order.", "The formation energy is relative to fcc Ir and fcc Al."], "values": {"formation_energy_eV_per_atom": -0.549, "energy_above_hull_meV_per_atom": 0, "cohesive_energy_eV_per_atom": 4.78, "band_gap_eV": 0.0, "states_at_fermi_level_per_eV_per_atom": 0.2, "unenhanced_sommerfeld_coefficient_mJ_per_K2_per_mol_of_atoms": 0.48, "density_g_per_cm3": 5.87, "volume_Å3_per_atom": 16.12, "magnetic_order": "none", "formation_energy_with_spin_orbit_eV_per_atom": -0.542, "band_gap_with_spin_orbit_eV": 0.0, "states_at_fermi_level_with_spin_orbit_per_eV_per_atom": 0.21, "dimensions_of_bonding": 3, "is_polar": false, "nearest_neighbours_Å": {"Ir–Al": 2.46}, "neighbours": {"Ir": "9 Al at 2.46 to 2.59 Å", "Al1": "2 Ir at 2.46 Å (180° apart) and 8 Al at 2.73 to 2.89 Å", "Al2": "2 Ir at 2.54 and 2.55 Å and 8 Al at 2.73 to 3.20 Å", "Al3": "2 Ir at 2.54 and 2.56 Å and 9 Al at 2.76 to 3.20 Å", "Al4": "2 Ir at 2.59 Å and 10 Al at 2.74 to 3.02 Å [distorted cuboctahedron]", "Al5": "2 Ir at 2.53 and 2.55 Å and 7 Al at 2.74 to 3.02 Å"}, "lowest_mixture_of_other_formulas": [{"formula": "IrAl3", "space_group": "P6_3/mmc", "share_of_atoms": 0.727, "formation_energy_eV_per_atom": -0.742, "structure_is_from": "the Materials Project"}, {"formula": "Al", "share_of_atoms": 0.273}], "energy_above_that_mixture_meV_per_atom": -9}, "measured": ["Measured at an unlisted temperature: a = 6.378 Å, b = 6.432 Å, c = 8.734 Å and β = 94.78° (Boström et al., Zeitschrift für anorganische und allgemeine Chemie 631, 534, 2005; COD 1535437). The relaxed volume is 0.7% smaller. In the measured cell, the relaxed fractional coordinates put every atom within 0.03 Å of its measured place.", "Measured: volume 16.23 Å³/atom (diffraction)."], "structure": {"cell": {"a": 6.356, "b": 6.434, "c": 8.709, "beta": 95.09}, "sites": [["Ir", "4e", 0.2637, 0.1233, 0.8312], ["Al", "2a", 0, 0, 0], ["Al", "4e", 0.0984, 0.714, 0.2258], ["Al", "4e", 0.2142, 0.1045, 0.5393], ["Al", "4e", 0.3879, 0.6933, 0.4983], ["Al", "4e", 0.4023, 0.0198, 0.2719]], "relaxed_in": "r²SCAN", "before_relaxation": {"source": "a guess, made by putting other elements into another crystal's structure, and relaxing or resizing it with learned potentials", "space_group": "Pc", "cell": {"a": 6.385, "b": 6.402, "c": 8.721, "beta": 95.02}, "sites": [["Ir", "2a", 0, 0.1255, 0], ["Ir", "2a", 0.4768, 0.3719, 0.3387], ["Al", "2a", 0.1309, 0.4412, 0.1683], ["Al", "2a", 0.1435, 0.2309, 0.441], ["Al", "2a", 0.3335, 0.2704, 0.8964], ["Al", "2a", 0.3523, 0.0578, 0.1689], ["Al", "2a", 0.5289, 0.3574, 0.6312], ["Al", "2a", 0.6363, 0.0322, 0.4509], ["Al", "2a", 0.7589, 0.2399, 0.1894], ["Al", "2a", 0.8333, 0.4601, 0.8992], ["Al", "2a", 0.9551, 0.1551, 0.7064]]}}, "notes_on_the_results": {"notes": ["The crystal's relaxation began in space group Pc with 22 atoms in the primitive cell, and ended within 0.03 Å of the higher symmetry of space group P2_1/c.", "No other structure of this formula was found to lie lower.", "The relaxed crystal is itself among the listed phases, one from the Materials Project, and the Materials Project or the COD lists a sample in its space group.", "No moments survive from a start with parallel spins."]}, "run_times": {"relaxation_and_ground_state": ["The learned potential PET-MAD, first guess at the structure, which DFT may not use (22 atoms): 13 s on 4 vCPUs (AMD EPYC).", "r²SCAN single point (22 atoms, 30 k-points, spin-polarised): 24 s on 4 vCPUs (AMD EPYC).", "r²SCAN single point, 3 runs (22 atoms): from 8 s (96 k-points, light settings) to 17 s (96 k-points, spin-polarised, light settings) on 16 vCPUs (AMD EPYC), summing to 40 s.", "r²SCAN relaxation, 2 runs (22 atoms, 120 k-points): 25 s (4 steps) and 30 s (7 steps) on 16 vCPUs (AMD EPYC).", "r²SCAN single point with band energies (22 atoms, 120 k-points, bands at 176 k-points): 17 s on 16 vCPUs (AMD EPYC).", "r²SCAN single point with density of states (22 atoms, 60 k-points, 480-point k-mesh for the density of states): 9 s on 16 vCPUs (AMD EPYC).", "r²SCAN+SOC single point with density of states (22 atoms, 60 k-points, 480-point k-mesh for the density of states): 44 s on 16 vCPUs (AMD EPYC).", "Together these used 46 vCPU-minutes."]}}